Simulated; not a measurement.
{"formula": "RbKHgBr4", "space_group": "P2_1/m", "property": "refractive index and optical absorption", "method": {"name": "r²SCAN+rVV10 by independent particles, moved to HSE06's gap, without excitons, local fields, phonons or spin–orbit coupling", "program": "dft", "known_error": "In our tests on 54 crystals with direct gaps over 1.2 eV, it missed the refractive index measured below the gap by 3% on average, while Abbe numbers were about a quarter too high, and absorption near the edge was often only half the measured."}, "notes": ["If p, d or f levels of Hg form a band edge, spin–orbit coupling mixes them, which can shrink the spread between polarisations.", "The onsets share the error of HSE06's gap. In our tests on 150 semiconductors to which it gave 1 to 4 eV, HSE06 missed the measured gap by 0.3 eV on average, and was up to about 1 eV too narrow in ionic ones.", "The remaining notes are on the crystal's structure and ground state.", "The gap of a halide in r²SCAN+rVV10 is typically 25 to 35% too narrow, by our tests."], "caution": "Some of these results are doubtful; see the notes after them.", "structure": {"cell": {"a": 7.517, "b": 7.48, "c": 9.217, "beta": 107.66}, "sites": [["Rb", "2e", 0.2387, 0.25, 0.0563], ["K", "2e", 0.2298, 0.25, 0.5598], ["Hg", "2e", 0.7663, 0.25, 0.6844], ["Br", "2e", 0.5646, 0.25, 0.3992], ["Br", "2e", 0.5846, 0.25, 0.8853], ["Br", "4f", 0.0147, 0.5133, 0.7435]], "relaxed_in": "r²SCAN+rVV10", "starting_structure": "a calculated one from the Alexandria database"}, "values": {"refractive_index_at_long_wavelengths": 1.8, "electronic_permittivity": 3.25, "refractive_index_at_589_nm": 1.86, "refractive_index_at_589_nm_by_polarisation": {"along b": 1.85, "at 3° from a": 1.86, "nearly perpendicular to the ab plane": 1.87}, "birefringence_at_long_wavelengths": 0.025, "birefringence_at_589_nm": 0.016, "abbe_number": 18, "onset_of_direct_absorption_at_1_per_μm_eV": 3.45, "onset_above_band_gap_eV": 0.03, "onset_of_direct_absorption_at_10_per_μm_eV": 3.95, "direct_absorption_at_589_nm_per_μm": 0, "efficiency_of_an_ideal_solar_cell_0.5_μm_thick_by_direct_absorption_percent": 1.4}, "ground_state": {"method": "r²SCAN+rVV10", "program": "dft", "energy_above_hull_meV_per_atom": 23, "magnetic_order": "none"}, "notes_on_the_results": {"notes": ["Every transition is moved up by 0.73 eV, which makes the least direct gap 3.42 eV, as in HSE06. That is also its band gap.", "The transition across r²SCAN+rVV10's least direct gap, at Γ, is allowed: its Kane energy 2|p|²/m is 1.57 eV, as a mean over polarisations.", "Some polarisation reaches 1 per μm at 3.42 eV, and at 3.87 eV all of them do, a spread of 0.45 eV. The first polarisation lies along b and the last along c, 90° apart.", "Up to 10 eV, the mean ε₂, smoothed by 0.1 eV, has peaks of 2.7 at 4.8 eV, 1.9 at 6.1 eV and 4.2 at 7.8 eV.", "Spin–orbit coupling, which is left out, narrows the least direct gap by 0.07 eV, and may move the onsets by as much."]}, "run_times": {"this_property": ["HSE06 single point with band energies (14 atoms, 3×3×3 k-mesh, bands at 5 k-points): 22 s on 16 vCPUs (Intel Xeon).", "r²SCAN+rVV10 single point with independent-particle optics (14 atoms, 36 k-points, 18-point k-mesh for the optics, 150 bands, k·p interpolation between the k-points): 2.0 min on 4 vCPUs (Intel Xeon).", "r²SCAN+rVV10 single point with independent-particle optics (14 atoms, 36 k-points, 1 k-point for the optics, 34 empty bands): 54 s on 4 vCPUs (Intel Xeon).", "Together these used 18 vCPU-minutes."]}}